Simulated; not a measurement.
{"formula": "C18H20MnN4O6S2", "space_group": "P-1", "property": "refractive index and optical absorption", "method": {"name": "r²SCAN+rVV10 by independent particles, moved to HSE06's gap, without excitons, local fields, phonons or spin–orbit coupling", "program": "dft", "known_error": "We have no test on magnets, and in our tests on 54 other crystals with direct gaps over 1.2 eV, it missed the refractive index measured below the gap by 3% on average."}, "notes": ["The onsets share the error of HSE06's gap. In our tests on eight chalcogenides of divalent manganese, HSE06 missed the measured gap by 0.3 eV on average, and was about 1 eV too narrow in the one oxide.", "Coordinates of k are in the reciprocal axes of the conventional cell.", "The remaining notes are on the crystal's structure and ground state.", "Without a U, the gap in r²SCAN+rVV10 of a compound with moments on an open d shell can be several times too narrow.", "r²SCAN+rVV10 can choose the wrong magnetic order, or give one to a crystal that really has none."], "caution": "Some of these results are doubtful; see the notes after them.", "structure": {"cell": {"a": 5.318, "b": 10.135, "c": 10.454, "alpha": 106.54, "beta": 101.18, "gamma": 103.14}, "sites": [["N", "2i", 0.0267, 0.2981, 0.7087], ["N", "2i", 0.3002, 0.0496, 0.1994], ["H", "2i", 0.0927, 0.8916, 0.5602], ["H", "2i", 0.1281, 0.6406, 0.7267], ["H", "2i", 0.1608, 0.1286, 0.737], ["H", "2i", 0.2068, 0.8163, 0.1988], ["H", "2i", 0.2574, 0.9807, 0.4626], ["H", "2i", 0.2497, 0.4194, 0.6172], ["H", "2i", 0.3184, 0.219, 0.6372], ["H", "2i", 0.3645, 0.6053, 0.0893], ["H", "2i", 0.4056, 0.1763, 0.9705], ["H", "2i", 0.4655, 0.0305, 0.8895], ["Mn", "1a", 0, 0, 0], ["C", "2i", 0.0441, 0.541, 0.7429], ["C", "2i", 0.0614, 0.9388, 0.4785], ["C", "2i", 0.1268, 0.4661, 0.1726], ["C", "2i", 0.1269, 0.1749, 0.6551], ["C", "2i", 0.1157, 0.4208, 0.6831], ["C", "2i", 0.1467, 0.7132, 0.2136], ["C", "2i", 0.1813, 0.3314, 0.0928], ["C", "2i", 0.2299, 0.5968, 0.1544], ["C", "2i", 0.3846, 0.1576, 0.2972], ["O", "2i", -0.0039, 0.2158, 0.0659], ["O", "2i", 0.3261, 0.0724, 0.9145], ["O", "2i", 0.3928, 0.3448, 0.056], ["S", "2i", 0.5006, 0.6938, 0.5713]], "relaxed_in": "r²SCAN+rVV10", "starting_structure": "a measured one from the Crystallography Open Database"}, "values": {"refractive_index_at_long_wavelengths": 1.79, "electronic_permittivity": 3.21, "refractive_index_at_589_nm": 1.93, "refractive_index_at_589_nm_by_polarisation": {"at 47° from a": 1.66, "at 39° from c": 1.79, "at 30° from b": 2.27}, "birefringence_at_long_wavelengths": 0.385, "birefringence_at_589_nm": 0.616, "abbe_number": null, "onset_of_direct_absorption_at_1_per_μm_eV": 2.28, "onset_above_band_gap_eV": 0.04, "onset_of_direct_absorption_at_10_per_μm_eV": 2.32, "direct_absorption_at_589_nm_per_μm": 0, "efficiency_of_an_ideal_solar_cell_0.5_μm_thick_by_direct_absorption_percent": 10.8}, "ground_state": {"method": "r²SCAN+rVV10", "program": "dft", "energy_above_hull_meV_per_atom": 191, "magnetic_order": "ferromagnetic", "kind_of_order_is_decided_in_this_method": false}, "notes_on_the_results": {"notes": ["Every transition is moved up by 1.34 eV, which makes the least direct gap 2.28 eV, as in HSE06. The band gap in HSE06 is 2.24 eV, and without a phonon or the flip of a spin nothing is absorbed between the two.", "The transition across r²SCAN+rVV10's least direct gap, at a point near k = (−0.36, 0.26, 0.58), is weak: its Kane energy 2|p|²/m is 0.07 eV, as a mean over polarisations. The first transition at that point whose mean Kane energy is 1 eV or more lies 2.82 eV higher. But absorption is strong just above that gap, so the transition across the least direct gap doesn't describe the edge.", "Some polarisation reaches 1 per μm at 2.28 eV, but from 2.93 to 3.36 eV none does, and only at 3.87 eV do they all. The first polarisation lies at 21° from b and the last at 11° from a, 74° apart. In between, the strongest absorption falls back to 0.00 per μm, at 3.22 eV.", "Up to 9 eV, the mean ε₂, smoothed, has 5 peaks, of which the lowest in energy and the most prominent are 1.0 at 2.4 eV, 3.9 at 6.3 eV, 4.0 at 7.1 eV and 1.5 at 8.6 eV.", "The mean index rises by 0.0137 from 656 to 486 nm, for an Abbe number of 67.6, which doesn't count, since the crystal absorbs at or near those wavelengths.", "Sunlight (AM1.5G) offers 10.0 mA/cm² above the band gap of 2.24 eV, of which a film 500 nm thick on a mirror, with no reflection at its front, absorbs 6.1. With only the radiative loss of a perfect absorber with that gap, a film's efficiency would be 10.8%. That is as uncertain as the absorption near the edge.", "The shift exceeds the gap that it corrects, so the strength of the absorption near the edge is uncertain. Where that absorption is strong, the index is uncertain too, even at long wavelengths. In a magnet one shift for all transitions is crude, and those within an ion's own shell, which colour many such crystals, are missing. Local fields would lower the index and the absorption most for light polarised perpendicular to its chains.", "A weaker band lies below the main absorption, and the onset at 1 per μm may be either's.", "The remaining notes are on the crystal's structure and ground state.", "Its volume ends 7% smaller than in the measured structure from which it began. The calculation leaves out thermal and zero-point expansion.", "The magnetic order is undecided, since the lowest states are too close to rank with confidence.", "The gap depends on the order: in r²SCAN+rVV10 and on the same k-points, another state, with opposed spins and no net moment, has a gap that is 0.06 eV wider."]}, "run_times": {"this_property": ["HSE06 single point with band energies (51 atoms, 16 k-points, bands at 5 k-points, spin-polarised): 63 s on 32 vCPUs (AMD EPYC).", "r²SCAN+rVV10 single point with independent-particle optics, with its SCF unconverged (51 atoms, 96 k-points, 128 empty bands, spin-polarised): 7.9 min on 16 vCPUs (AMD EPYC).", "r²SCAN+rVV10 single point with independent-particle optics, 2 runs (51 atoms, 96 k-points, spin-polarised): 3.0 min (1 k-point for the optics, 66 empty bands) and 52 min (128 empty bands) on 16 vCPUs (AMD EPYC).", "Together these used 17 vCPU-hours."]}}